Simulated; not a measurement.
{"formula": "Mg4NbPt5", "space_group": "P4/mmm", "property": "electric field gradients and quadrupole couplings", "method": {"name": "r²SCAN", "program": "our DFT code", "known_error": "In our tests on 74 crystals, 83 quadrupole couplings of various elements lay typically 10% from the measured ones, and within 25% four times in five, though small ones can be far off."}, "notes": ["The gradients are for atoms at rest. Vzz is the tensor's principal value of largest size. A coupling is the size of eQVzz/h, for the isotope's tabulated quadrupole moment Q (Stone, IAEA, INDC(NDS)-0833, 2021). A site's number counts its element's sites in the structure's order. The gradients are calculated with harder PAW data than usual, which can change the gradients at elements other than Pt by about a tenth.", "Spin–orbit coupling is left out, which can move the gradients at and beside Pt. In our tests it moved some heavy elements' by next to nothing, and Bi's in Bi₂Se₃ by over half."], "caution": "Some of these results are doubtful; see the notes after them.", "structure": {"cell": {"a": 2.924, "c": 18.266}, "sites": [["Mg", "2g", 0, 0, 0.207], ["Mg", "2g", 0, 0, 0.4021], ["Nb", "1a", 0, 0, 0], ["Pt", "1d", 0.5, 0.5, 0.5], ["Pt", "2h", 0.5, 0.5, 0.1044], ["Pt", "2h", 0.5, 0.5, 0.304]], "relaxed_in": "r²SCAN", "starting_structure": "a calculated one from the Alexandria database"}, "values": {"sites": {"Mg1": {"Vzz_1e21_V_per_m2": -0.35, "asymmetry": 0.0, "isotope": "25Mg", "quadrupole_coupling_size_MHz": 1.68, "highest_NQR_line_MHz": 0.505}, "Mg2": {"Vzz_1e21_V_per_m2": -0.72, "asymmetry": 0.0, "isotope": "25Mg", "quadrupole_coupling_size_MHz": 3.46, "highest_NQR_line_MHz": 1.04}, "Nb": {"Vzz_1e21_V_per_m2": 0.88, "asymmetry": 0.0, "isotope": "93Nb", "quadrupole_coupling_size_MHz": 6.82, "highest_NQR_line_MHz": 1.14}}}, "ground_state": {"method": "r²SCAN", "program": "our DFT code", "energy_above_hull_meV_per_atom": 13, "magnetic_order": "none"}, "notes_on_the_results": {"notes": ["At Pt2, a coarser mesh of k-points changes the gradient by 10%.", "By Löwdin's projections, Pt1's d orbitals hold 9.40 electrons, and dxy + dx²−y² − (dxz + dyz)/2 − dz² is −0.08, with z along the axis of Vzz; Pt2's d orbitals hold 9.08 electrons, and dxy + dx²−y² − (dxz + dyz)/2 − dz² is −0.07, with z along the axis of Vzz; Pt3's d orbitals hold 9.40 electrons, and dxy + dx²−y² − (dxz + dyz)/2 − dz² is −0.08, with z along the axis of Vzz. These counts move charge from anions to cations, so they compare only between sites with like neighbours, and to about 0.03 electron. A positive imbalance makes Vzz more positive, but uneven p orbitals, which aren't counted, often outweigh it.", "The gradient at Pt1, Pt2 and Pt3 is what is left of large parts that cancel. In our repeats of gradients over 0.3 × 10²¹ V/m² that passed our other checks, our DFT code's and VASP's sizes differed by over a quarter at 3 of 36 sites of Pd and 12 of 55 of Pt.", "At Mg1, Mg2 and Nb, a coarser mesh of k-points may change the gradient by up to a quarter, or by 0.04 × 10²¹ V/m² where it is small."]}, "run_times": {"this_property": ["Our DFT code, r²SCAN single point with electric field gradients, 2 runs (10 atoms, 800 eV cutoff): 24 s (1,350 k-points) and 32 s (2,400 k-points) on 16 vCPUs (AMD EPYC).", "Our DFT code, r²SCAN single point (10 atoms, 576 k-points): 25 s on 4 vCPUs (AMD EPYC).", "Together these used 17 vCPU-minutes."]}}